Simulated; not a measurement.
{"formula": "RaAg2O4", "space_group": "I4_1/a", "property": "relaxed structure and formation energy", "method": {"name": "r²SCAN", "program": "dft", "known_error": "On oxides and halides in our tests, it missed measured formation enthalpies by 0.07 eV per atom and volumes by 1% on average."}, "notes": ["A learned potential took the relaxation's first steps, and DFT finished it. No distortion of lower symmetry was looked for, except any that an order of spins or orbitals brings, so the crystal may be unstable against one.", "The values with spin–orbit coupling rest on a further run, with no atom moved. All the others leave it out.", "The hull is built from a list of measured and predicted phases of these elements, in the same method. Most of those were relaxed by a learned potential and then loosely by DFT, which in a few left the potential's cell as it was.", "In our tests the cohesive energies of 22 transition metals missed by 0.4 eV per atom on average, and a compound carries its elements' errors in proportion.", "The formation energy is relative to fcc Ag, bcc Ra and O₂ molecules.", "Our list of phases has no other structure of this formula, so none was compared.", "Nearly all the compounds of Ra from which the hull is built are copies of like elements' compounds, so a missing competing phase is likelier than usual.", "Radium has no stable isotope, so this crystal is radioactive.", "In our tests on oxides and fluorides of Cu or Ag that is beyond divalent, the gap in r²SCAN was typically 45 to 65% narrower than HSE06's, which may itself be too wide."], "structure": {"origin_choice": 2, "cell": {"a": 6.552, "c": 10.309}, "sites": [["Ag", "8c", 0, 0, 0], ["Ra", "4b", 0, 0.25, 0.625], ["O", "16f", 0.1424, 0.0087, 0.8281]], "relaxed_in": "r²SCAN", "before_relaxation": {"source": "a guess, made by putting other elements into another crystal's structure, with its cell estimated from like compounds, by learned potentials and a fit to DFT's volumes", "space_group": "I4_1/a", "origin_choice": 2, "cell": {"a": 6.432, "c": 10.398}, "sites": [["Ag", "8c", 0, 0, 0], ["Ra", "4b", 0, 0.25, 0.625], ["O", "16f", 0.1462, 0.0183, 0.828]]}}, "values": {"formation_energy_eV_per_atom": -1.016, "energy_above_hull_meV_per_atom": 0, "cohesive_energy_eV_per_atom": 3.67, "band_gap_eV": 1.27, "gap_is_direct": false, "least_direct_gap_eV": 1.31, "density_g_per_cm3": 7.59, "volume_Å3_per_atom": 15.81, "magnetic_order": "none", "formation_energy_with_spin_orbit_eV_per_atom": -1.022, "band_gap_with_spin_orbit_eV": 1.19, "least_direct_gap_with_spin_orbit_eV": 1.28, "dimensions_of_bonding": 3, "is_polar": false, "nearest_neighbours_Å": {"Ag–O": 2.0, "Ra–O": 2.78}, "neighbours": {"Ag": "4 O (2 at 2.00 and 2 at 2.01 Å) [AgO₄ square]", "Ra": "8 O (4 at 2.78 and 4 at 2.87 Å)", "O": "2 Ag at 2.00 and 2.01 Å (120° apart) and 2 Ra at 2.78 and 2.87 Å"}, "shortest_distances_of_other_pairs_Å": {"Ag–Ag": 3.28, "Ag–Ra": 3.88}, "lowest_mixture_of_other_formulas": [{"formula": "AgO", "space_group": "P2_1/c", "share_of_atoms": 0.571, "formation_energy_eV_per_atom": -0.156, "structure_is_from": "the Materials Project"}, {"formula": "RaO2", "space_group": "I4/mmm", "share_of_atoms": 0.429, "formation_energy_eV_per_atom": -1.966, "structure_is_by_analogy": true}], "energy_above_that_mixture_meV_per_atom": -84}, "notes_on_the_results": {"notes": ["Through its 4 O, Ag shares edges with 2 Ra, and corners with 4 Ag (Ag–O–Ag 120°) and 4 Ra. Through its 8 O, Ra shares edges with 4 Ag and 4 Ra, and corners with 8 Ag.", "The relaxed crystal is itself among the listed phases, one built by analogy with a form of BaAu₂O₄.", "No lower state came from starting with parallel or opposed spins.", "The band gap is indirect, from Γ to a point near k = (0.36, 0.18, 0.52). The least direct gap lies at a point near k = (0.46, 0.31, 0.01). Here k is in the reciprocal axes of the conventional cell."]}, "run_times": {"relaxation_and_ground_state": ["The learned potential PET-MAD, first guess at the structure, which DFT may not use (14 atoms): 14 s on 4 vCPUs (AMD EPYC).", "r²SCAN single point, 5 runs (14 atoms): from 9 s (3×3×3 k-mesh, light settings) to 50 s (3×3×3 k-mesh, spin-polarised, light settings) on 4 vCPUs (Intel Xeon), summing to 2.4 min.", "r²SCAN relaxation (14 atoms, 4×4×4 k-mesh, 7 steps): 1.9 min on 4 vCPUs (Intel Xeon).", "r²SCAN single point with band energies, 2 runs (14 atoms, 4×4×4 k-mesh): 34 s (bands at 30 k-points) and 43 s (bands at 63 k-points) on 4 vCPUs (Intel Xeon).", "r²SCAN single point with band energies (14 atoms, 4×4×4 k-mesh, bands at 80 k-points): 11 s on 16 vCPUs (Intel Xeon).", "r²SCAN+SOC single point with band energies (14 atoms, 3×3×3 k-mesh, bands at 9 k-points): 49 s on 16 vCPUs (Intel Xeon).", "Together these used 39 vCPU-minutes."]}}